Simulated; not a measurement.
{"formula": "PrCrO4Cl", "space_group": "C2/m", "property": "effective masses", "method": {"name": "r²SCAN without spin–orbit coupling or phonons, as the bare bands' conductivity masses, averaged over each edge's carriers at 300 K", "program": "Our DFT code and BoltzTraP2 26.3.1", "known_error": "We have no test with 4f electrons in the core, and in our tests against HSE06 with spin–orbit coupling, r²SCAN's mean masses were 8% off for the electrons of 12 semiconductors and 13% off for the holes of nine, which were mostly too light."}, "notes": ["A carrier's mass is the harmonic mean over directions.", "The distance to the next band is the least at one k-point, among the states within 0.1 eV of the edge.", "Real 4f levels, which are left out, can lie within the gap, and then take the place of a band edge.", "Values are capped at 50 mₑ. A heavier mass is only rough, and the interpolation's noise can make it far too light.", "Coordinates of k are in the reciprocal axes of the conventional cell.", "The remaining notes are on the crystal's structure and ground state.", "Pr is calculated as trivalent, with its 4f electrons held in the core, so their moment and levels are left out. Its PAW file is pslibrary's, regenerated with an added f projector that was set by agreement with VASP.", "Pr's filled 4f level can really lie above the anions' bands, and narrow the gap greatly.", "The gap in r²SCAN is typically 20 to 30% too narrow, by our tests."], "values": {"electron_mass_mₑ": 2.8, "electron_masses_by_direction_mₑ": {"at 16° from c": 2.1, "at 16° from the normal to the bc plane": 2.9, "along b": 3.9}, "electron_density_of_states_mass_mₑ": 2.8, "effective_density_of_conduction_states_at_300_K_per_cm3": 1.1e+20, "conduction_bottom_at": "zone-boundary point k = (0, 0, 0.5)", "distance_to_the_next_conduction_band_eV": 0.07, "hole_mass_mₑ": 1.7, "hole_masses_by_direction_mₑ": {"along c": 0.58, "normal to the bc plane": "over 50", "along b": "over 50"}, "hole_density_of_states_mass_mₑ": 9.3, "effective_density_of_valence_states_at_300_K_per_cm3": 7.1e+20, "valence_top_at": "Γ", "distance_to_the_next_valence_band_eV": 0.28}, "structure": {"cell": {"a": 10.216, "b": 7.396, "c": 6.79, "beta": 104.43}, "sites": [["Pr", "4i", 0.2256, 0, 0.1233], ["Cr", "4i", 0.3625, 0, 0.7357], ["Cl", "4i", 0.0197, 0, 0.7592], ["O", "4i", 0.2862, 0, 0.4971], ["O", "4i", 0.476, 0, 0.2376], ["O", "8j", 0.1837, 0.324, 0.1435]], "relaxed_in": "r²SCAN", "starting_structure": "a calculated one from the Alexandria database"}, "ground_state": {"method": "r²SCAN", "program": "our DFT code", "energy_above_hull_meV_per_atom": 0, "magnetic_order_without_4f_moments": "none"}, "notes_on_the_results": {"notes": ["Holes, whose edge lies at Γ: 0.58 mₑ along c, 110 normal to the bc plane and 510 along b, with a harmonic mean of 1.72. Their density-of-states mass, with all bands and valleys, is 9.26 mₑ. At the edge's own wavevector, the next band lies 0.38 eV lower. Among the states within 0.1 eV of the edge, that vertical distance falls to about 0.28 eV."]}, "run_times": {"this_property": ["Our DFT code, r²SCAN single point with band energies, 5 runs (14 atoms, 45 k-points): from 11 s to 37 s (both of those: bands at 320 k-points) on 16 vCPUs, summing to 1.8 min.", "Our DFT code, r²SCAN single point with band energies (14 atoms, 45 k-points, bands at 1 k-point): 20 s on 4 vCPUs (Intel Xeon).", "BoltzTraP2, band interpolation and Boltzmann transport (14 atoms, 6 bands, 593 irreducible k-points): 11 s on 4 vCPUs (AMD EPYC).", "Together these used 30 vCPU-minutes."]}}